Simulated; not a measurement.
{"formula": "Y2Au", "space_group": "Pnma", "property": "plasma frequency and Fermi velocity", "method": {"name": "r²SCAN", "program": "The DFT code and BoltzTraP2 26.3.1", "known_error": "In our tests on 28 metals, its plasma frequencies missed the measured ones by 13% in the median and were mostly too high, most of all in the magnets Fe and FeSn, at 1.7 and 2.6 times the measured."}, "notes": ["BoltzTraP2 interpolated the bands from 312 irreducible k-points. The sums over the Fermi surface are at 300 K, without spin–orbit coupling. The plasma frequency is Drude's, unscreened. All electrons are taken to have one mean free path λ, which isn't calculated. Correlations that make electrons heavier are left out."], "values": {"plasma_frequency_eV": 2.36, "rms_fermi_velocity_1e5_m_per_s": 2.56, "resistivity_times_mean_free_path_1e-16_ohm_m2": 25.4, "lowest_plasma_frequency_eV": 2.09, "highest_plasma_frequency_eV": 2.5, "resistivity_times_mean_free_path_along_best_axis_1e-16_ohm_m2": 22.1, "resistivity_times_mean_free_path_along_worst_axis_1e-16_ohm_m2": 31.7}, "structure": {"cell": {"a": 7.144, "b": 4.977, "c": 8.919}, "sites": [["Y", "4c", 0.0122, 0.25, 0.1735], ["Y", "4c", 0.146, 0.25, 0.5837], ["Au", "4c", 0.2429, 0.25, 0.9034]], "relaxed_in": "r²SCAN", "starting_structure": "a measured one from the Crystallography Open Database"}, "ground_state": {"method": "r²SCAN", "program": "dft", "energy_above_hull_meV_per_atom": 0, "magnetic_order": "none"}, "notes_on_the_results": {"notes": ["The plasma frequency is 2.50 eV along a, 2.45 along b and 2.09 along c, with a root mean square of 2.36.", "The resistivity times λ is 22.1 × 10⁻¹⁶ Ω m² along a, 24.1 along b and 31.7 along c, with a harmonic mean of 25.4."]}, "run_times": {"this_property": ["r²SCAN single point with band energies, 5 runs (12 atoms, 144 k-points): from 7 s (bands at 52 k-points) to 27 s (bands at 320 k-points) on 16 vCPUs (AMD EPYC), summing to 95 s.", "BoltzTraP2, band interpolation and Boltzmann transport, 3 runs (12 atoms, 8 bands): from 2 s (52 irreducible k-points) to 3 s (312 irreducible k-points) on 4 vCPUs (AMD EPYC), summing to 7 s.", "Together these used 26 vCPU-minutes."]}}